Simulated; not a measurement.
{"formula": "CoCr2Se4", "space_group": "C2/m", "property": "shifts of the vibrations at Γ with pressure", "method": {"name": "harmonic modes at Γ, from force constants by displacements in r²SCAN, in cells with 2% less and more volume, with the shape and atoms relaxed, in the same magnetic order", "program": "The DFT code, with our own scripts for the modes and their slopes", "known_error": "We haven't tested a magnet's slopes against measurement, but in 14 insulators without moments, half of 62 measured slopes, all under 10 cm⁻¹ per GPa, were met within 0.4."}, "notes": ["A Grüneisen parameter is −d ln ν/d ln V, and a slope is that times the frequency over the bulk modulus, both at zero pressure and 0 K.", "In our tests, two codes' Grüneisen parameters differed by up to 0.15 for lines above 170 cm⁻¹, and mostly by up to 0.4 for those from 90 to 150, and none under 90 was compared. For a line near 90 cm⁻¹ that pressure softens fast, they were −5.9 and −4.4.", "Polar modes are taken at their transverse frequencies.", "The cell's angles change too, so the axes' changes needn't add up to the volume's.", "The remaining notes are on the crystal's structure and ground state.", "A real form can lie above another if it is made at high pressure or temperature. DFT can also misrank two forms, as r²SCAN puts rutile above anatase, and hcp Co above bcc.", "r²SCAN's large moments can open a gap in a chalcogenide or pnictide of Fe, Co or Ni that is really a metal, as FeSe is, though a real gap may also be over twice as wide.", "r²SCAN can choose the wrong magnetic order, or give one to a crystal that really has none."], "caution": "The crystal's structure or ground state is in some doubt; see the notes after the results.", "structure": {"cell": {"a": 13.138, "b": 3.648, "c": 6.287, "beta": 118.1}, "sites": [["Co", "2a", 0, 0, 0], ["Cr", "4i", 0.2563, 0, 0.2748], ["Se", "4i", 0.1212, 0, 0.4528], ["Se", "4i", 0.3663, 0, 0.0283]], "relaxed_in": "r²SCAN", "starting_structure": "a calculated one from the Materials Project"}, "values": {"highest_mode_slope_cm-1_per_GPa": 3.8, "highest_mode_gruneisen_parameter": 0.88, "least_gruneisen_parameter_of_modes_from_50_cm-1": 0.3, "modes": [{"frequency_cm-1": 101, "symmetry": "Au", "allowed_in": "infrared", "gruneisen_parameter": 3.0, "slope_cm-1_per_GPa": 4.5, "kinetic_energy_and_motion": "Co 81%; stretches Co–Se"}, {"frequency_cm-1": 109, "symmetry": "Bg", "allowed_in": "Raman", "gruneisen_parameter": 0.3, "slope_cm-1_per_GPa": 0.5, "kinetic_energy_and_motion": "Se 72%, Cr 28%"}, {"frequency_cm-1": 114, "symmetry": "Ag", "allowed_in": "Raman", "gruneisen_parameter": 0.8, "slope_cm-1_per_GPa": 1.3, "kinetic_energy_and_motion": "Se 84%, Cr 16%"}, {"frequency_cm-1": 134, "symmetry": "Bu", "allowed_in": "infrared", "gruneisen_parameter": 1.6, "slope_cm-1_per_GPa": 3.1, "kinetic_energy_and_motion": "Co 57%, Se 39%"}, {"frequency_cm-1": 145, "symmetry": "Bu", "allowed_in": "infrared", "gruneisen_parameter": 1.8, "slope_cm-1_per_GPa": 4.0, "kinetic_energy_and_motion": "Se 54%, Co 45%; stretches Co–Se"}, {"frequency_cm-1": 148, "symmetry": "Ag", "allowed_in": "Raman", "gruneisen_parameter": 1.3, "slope_cm-1_per_GPa": 2.9, "kinetic_energy_and_motion": "Se 75%, Cr 25%"}, {"frequency_cm-1": 154, "symmetry": "Bg", "allowed_in": "Raman", "gruneisen_parameter": 1.5, "slope_cm-1_per_GPa": 3.6, "kinetic_energy_and_motion": "Se 98%"}, {"frequency_cm-1": 157, "symmetry": "Au", "allowed_in": "infrared", "gruneisen_parameter": 1.8, "slope_cm-1_per_GPa": 4.1, "kinetic_energy_and_motion": "Se 92%; stretches Co–Se and Cr–Se"}, {"frequency_cm-1": 162, "symmetry": "Bu", "allowed_in": "infrared", "gruneisen_parameter": 1.7, "slope_cm-1_per_GPa": 4.2, "kinetic_energy_and_motion": "Co 52%, Se 33%; stretches Co–Se"}, {"frequency_cm-1": 176, "symmetry": "Ag", "allowed_in": "Raman", "gruneisen_parameter": 1.01, "slope_cm-1_per_GPa": 2.7, "kinetic_energy_and_motion": "Se 94%"}, {"frequency_cm-1": 193, "symmetry": "Ag", "allowed_in": "Raman", "gruneisen_parameter": 1.15, "slope_cm-1_per_GPa": 3.3, "kinetic_energy_and_motion": "Se 88%"}, {"frequency_cm-1": 209, "symmetry": "Bu", "allowed_in": "infrared", "gruneisen_parameter": 1.33, "slope_cm-1_per_GPa": 4.2, "kinetic_energy_and_motion": "Se 83%; stretches Co–Se"}, {"frequency_cm-1": 236, "symmetry": "Bg", "allowed_in": "Raman", "gruneisen_parameter": 0.93, "slope_cm-1_per_GPa": 3.3, "kinetic_energy_and_motion": "Cr 71%, Se 29%; stretches Cr–Se"}, {"frequency_cm-1": 243, "symmetry": "Ag", "allowed_in": "Raman", "gruneisen_parameter": 1.21, "slope_cm-1_per_GPa": 4.4, "kinetic_energy_and_motion": "Cr 62%, Se 38%; stretches Cr–Se"}, {"frequency_cm-1": 249, "symmetry": "Au", "allowed_in": "infrared", "gruneisen_parameter": 0.9, "slope_cm-1_per_GPa": 3.4, "kinetic_energy_and_motion": "Cr 68%, Se 32%; stretches Cr–Se"}, {"frequency_cm-1": 257, "symmetry": "Bu", "allowed_in": "infrared", "gruneisen_parameter": 1.04, "slope_cm-1_per_GPa": 4.0, "kinetic_energy_and_motion": "Cr 59%, Se 33%; stretches Cr–Se"}, {"frequency_cm-1": 265, "symmetry": "Ag", "allowed_in": "Raman", "gruneisen_parameter": 0.84, "slope_cm-1_per_GPa": 3.4, "kinetic_energy_and_motion": "Cr 78%, Se 22%; stretches Cr–Se"}, {"frequency_cm-1": 288, "symmetry": "Bu", "allowed_in": "infrared", "gruneisen_parameter": 0.88, "slope_cm-1_per_GPa": 3.8, "kinetic_energy_and_motion": "Cr 74%, Se 25%; stretches Cr–Se"}], "bulk_modulus_GPa": 67, "percent_change_of_axes_for_1_percent_of_volume": {"a": 0.44, "b": 0.29, "c": 0.32}}, "ground_state": {"method": "r²SCAN", "program": "dft", "energy_above_hull_meV_per_atom": 35, "magnetic_order": "antiferromagnetic"}, "notes_on_the_results": {"notes": ["A separate calculation of its harmonic spectrum, by frozen waves, found no imaginary mode at its own wavevectors.", "The remaining notes are on the crystal's structure and ground state.", "The crystal lies 35 meV per atom above another structure of this formula, one from our own calculations in space group Fd-3m."]}, "run_times": {"this_property": ["r²SCAN relaxation in a fixed cell, 7 runs (14 atoms, 180 k-points, spin-polarised): from 18 s (1 step) to 34 s (4 steps) on 16 vCPUs (AMD EPYC), summing to 3.1 min.", "r²SCAN finite-difference Γ-point phonons with their ground state, 3 runs (14 atoms, 180 k-points, spin-polarised): 8.4 to 12 min each on 16 vCPUs (AMD EPYC), summing to 29 min.", "Together these used 8.7 vCPU-hours."]}}